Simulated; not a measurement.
{"formula": "LiCoP2O7", "space_group": "P2_1", "property": "refractive index and optical absorption", "method": {"name": "r²SCAN+U by independent particles, moved to HSE06's gap, without excitons, local fields, phonons or spin–orbit coupling", "program": "dft", "known_error": "We have no test on magnets, and in our tests on 54 other crystals with direct gaps over 1.2 eV, it missed the refractive index measured below the gap by 3% on average."}, "notes": ["In a magnet one shift for all transitions is crude, and those within an ion's own shell, which colour many such crystals, are missing.", "The onsets share the error of HSE06's gap. In our tests on 44 magnetic insulators of 3d metals, HSE06 missed the measured gap, mostly an edge of absorption, by 0.7 eV on average, and was usually too wide.", "Coordinates of k are in the reciprocal axes of the conventional cell.", "The remaining notes are on the crystal's structure and ground state.", "In our tests on oxides, the gap in r²SCAN with a U missed measured ones by 0.5 eV on average, and was about as often too wide as too narrow.", "r²SCAN+U can choose the wrong magnetic order, or give one to a crystal that really has none."], "values": {"refractive_index_at_long_wavelengths": 1.79, "electronic_permittivity": 3.19, "refractive_index_at_589_nm": 1.88, "refractive_index_at_589_nm_by_polarisation": {"at 43° from c": 1.78, "along b": 1.9, "at 25° from a": 1.97}, "birefringence_at_long_wavelengths": 0.124, "birefringence_at_589_nm": 0.185, "abbe_number": 7.3, "onset_of_direct_absorption_at_1_per_μm_eV": 2.9, "onset_above_band_gap_eV": 0.0, "onset_of_direct_absorption_at_10_per_μm_eV": 2.92, "direct_absorption_at_589_nm_per_μm": 0, "efficiency_of_an_ideal_solar_cell_0.5_μm_thick_by_direct_absorption_percent": 5.8}, "structure": {"cell": {"a": 4.814, "b": 8.01, "c": 6.943, "beta": 108.35}, "sites": [["Li", "2a", 0.1655, 0, 0.1695], ["Co", "2a", 0.2145, 0.6367, 0.23], ["P", "2a", 0.212, 0.9254, 0.585], ["P", "2a", 0.4053, 0.3175, 0.0221], ["O", "2a", 0.0569, 0.4663, 0.3528], ["O", "2a", 0.1266, 0.8359, 0.3826], ["O", "2a", 0.1922, 0.1728, 0.9812], ["O", "2a", 0.2523, 0.4855, 0.0068], ["O", "2a", 0.3873, 0.8163, 0.1045], ["O", "2a", 0.3997, 0.7912, 0.7456], ["O", "2a", 0.3941, 0.0795, 0.5838]], "relaxed_in": "r²SCAN+U (U = 2.3 eV on Co)", "starting_structure": "a calculated one from the Alexandria database"}, "ground_state": {"method": "r²SCAN+U", "program": "dft", "energy_above_hull_meV_per_atom": 6, "magnetic_order": "antiferromagnetic", "kind_of_order_is_decided_in_this_method": false}, "notes_on_the_results": {"notes": ["Every transition is moved up by 1.30 eV, which makes the least direct gap 2.90 eV, as in HSE06. That is also its band gap.", "The transition across r²SCAN+U's least direct gap, at the zone-boundary point k = (0, 0, 0.5), is weak: its Kane energy 2|p|²/m is 0.15 eV, as a mean over polarisations. No transition at that point up to 3.0 eV higher has a mean Kane energy of 1 eV. But absorption is strong just above that gap, so the transition across the least direct gap doesn't describe the edge.", "The polarisations' onsets lie close together: their spread, from where one reaches 1 per μm to where all do, is 0.05 eV.", "Up to 10 eV, the mean ε₂, smoothed by 0.1 eV, has peaks of 2.6 at 3.4 eV, 1.4 at 4.6 eV and 1.3 at 5.8 eV.", "Sunlight (AM1.5G) offers 2.5 mA/cm² above the band gap of 2.90 eV, of which a film 500 nm thick on a mirror, with no reflection at its front, absorbs 2.4. With only the radiative loss of a perfect absorber with that gap, a film's efficiency would be 5.8%."]}, "run_times": {"this_property": ["HSE06 single point with band energies (22 atoms, 45 k-points, bands at 11 k-points, spin-polarised): 85 s on 16 vCPUs (AMD EPYC).", "r²SCAN+U single point with independent-particle optics (22 atoms, 144 k-points, 72-point k-mesh for the optics, 141 bands, k·p interpolation between the k-points, spin-polarised): 2.2 min on 16 vCPUs (Intel Xeon).", "r²SCAN+U single point with independent-particle optics (22 atoms, 144 k-points, 1 k-point for the optics, 40 empty bands, spin-polarised): 3.4 min on 16 vCPUs (Intel Xeon).", "Together these used 1.9 vCPU-hours."]}}